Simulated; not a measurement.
{"property": "capture of carriers at a defect's level", "host": "wurtzite AlN", "formula": "AlN", "space_group": "P6_3mc", "defect": "an interstitial Al", "symbol": "Al_i", "level": "(+1/0)", "series": ["Capture at the levels of Al_i in wurtzite AlN", "Capture at the (+1/0) level of Al_i in wurtzite AlN, alone and with a neighbouring defect", "Capture at the (+1/0) level of interstitials in wurtzite AlN", "Capture at the (+1/0) level of interstitial Al, in several hosts"], "method": "Every value is calculated by DFT, and not measured, in our plane-wave PAW DFT code. Each is under its method's name: the screened hybrid HSE06; DD-r²SCAN, which is r²SCAN with a share of 1/ε∞ = 0.236 of unscreened exact exchange; the middle-range hybrid HISS; or plain r²SCAN, whose gap is too narrow. The cell has 160 sites, on r²SCAN's lattice, with one mean-value k-point and smooth cutoffs centred on 480 eV (HSE06 and HISS) and 510 eV (DD-r²SCAN and r²SCAN). Each charge's start came from a search of many sites, shapes and spins in r²SCAN and HSE06. HSE06 relaxed those starts. To find two states that a downhill path joins, one charge's structure is then given the other charge and relaxed. Each method relaxed both states at those spins, and followed each along the line through the minima, with closed shells kept unpolarised. Lower electronic states were searched for at both minima's structures, and not at the other points. The points take a looser SCF tolerance than the default, which moved a test's energy by under 0.2 meV. Where the carrier leaves its orbital on the defect, the difference of the two curves is extended as a straight line. Levels have Kumagai and Oba's correction (Phys. Rev. B 89, 195205), and count from that method's own band edges. The ions beyond the cell are added, as a second vibration that a point charge displaces, to the relaxation energies, Huang–Rhys factors, light, barriers and cross-sections. Cross-sections follow Alkauskas, Yan and Van de Walle (Phys. Rev. B 90, 075202), on each method's anharmonic curves. All take HSE06's electron–phonon coupling with the bands within 26 meV of the edge, uncorrected for the cell's charge, and a point charge's Sommerfeld factor at HSE06's harmonic mean mass. That analysis is by our own code. There is no spin–orbit coupling, dispersion term, vibrational entropy or narrowing of the gap by vibrations.", "lab_check": {"result": "This kind missed most of the marks that were set before it was compared with measurements. Only its levels passed. The figures are HSE06's, mostly for Si, Ge and GaN, and no gate oxide or silicon nitride was checked.", "levels": "Passed in HSE06 and DD-r²SCAN, and missed in the other two. 55 of 57 were found, and missed by 0.13 eV on average (10% of the gap), and by up to 0.67. DD-r²SCAN's missed by 0.13, HISS's by 0.18 and r²SCAN's by 0.28. Differences within a host missed by 0.14 eV, which is 90% of their mean size, though those over 0.2 eV had the right sign in 93% of pairs. The only three in oxides (Ga₂O₃ and ZnO) were all about 0.4 eV too shallow (34 to 71% of their depth). HSE06's gaps of GaN and AlN are 8% too narrow, and the other hybrids' 5 to 16% too wide. Oxides' gaps may be further off.", "relaxation_energies": "Missed. 20 were too large by 0.17 eV on average (53% of the measured mean), as an offset and not a factor, and the other hybrids' were larger still. In GaN about 0.07 eV of that comes from how the measured ones are defined. Changes within a host were good to 28%, and those over 0.1 eV had the right sign in 96% of pairs. Ten phonon energies were 37% too low, largely as they leave out the ions beyond the cell.", "light": "Missed. All 16 energies were too low, by 0.45 eV on average (17%; DD-r²SCAN's missed by 12% and HISS's by 11%) and by up to 1.3 in ZnO, though changes over 0.2 eV within a host all had the right sign. Ten widths in GaN were within 11% on average, but their order was unreliable.", "cross_sections": "Missed badly. 30 of 44 got a value. The 16 that release under three times their relaxation energy were off by a median factor of 10, and by up to 10⁵. The other 14 were off by a median factor of about 6,000, and by up to 10¹⁰ or more, nearly all too low, as were all 7 at attractive centres.", "barriers": "Missed. The cross-sections' own had a value for only 11, which missed by 0.02 eV on average, or as much as their size. Of the 16 classical barriers on the curves, 8 were under 0.1 eV, and the rest were 0.12 to 2.3 eV. So a high barrier or a small cross-section here doesn't show that the real capture is slow."}, "known_error": "A random sample, of 69 levels of 25 defects, was repeated in HSE06 in a cell about twice as large, at one k-point. In gaps over 2 eV the levels moved by 0.3% of the gap on average, the relaxation energies by 1.5% of their mean and the barriers by 5% of theirs. In narrower gaps those were 1.3%, 7% and 27%, the last mostly in a few cases. Cross-sections typically moved under twofold, but at worst by over 10⁵ (in Ge). By the later, fuller set of those repeats, about one in nine distances between the minima, and one in seven Huang–Rhys factors, moved by 10% or more. Searching 26 crossings in all coordinates changed their barriers by about 20% of their mean, and lowered 5 by over 0.1 eV. In a small cell, VASP's HSE06 repeated 172 sums of the two relaxation energies to 0.3% of their mean in the wider gaps, and to 0.5% in the narrower. In one more it ended in another electronic state, and was 55% higher. A barrier that rests on an extended curve is rough. Searching 47 defects again, with three times the random moves, found a state that was over 0.1 eV lower at 5 of their 154 stable charges (3%), all in oxides.", "definitions": "Q is the mass-weighted distance along the straight line from the higher charge's minimum (x = 0) to the lower's (x = 1). A charge's relaxation energy is its energy at the other's structure above its own minimum. Its phonon energy is from the cell's curvature along Q about that minimum, and its Huang–Rhys factor counts the phonons in its relaxation. A barrier on the curves is the least classical energy at which the two states meet, with the carrier at its band's edge. Tunnelling or a crossing off the line can make a real activation energy far lower, and a repulsive centre's field adds to it. Marcus's is (released − λ)²/4λ, for the mean relaxation energy λ, where the two are within twofold. A capture is inverted if it releases more than the final charge's relaxation energy. Light's energies are vertical ones, between the level and that band's edge. They're given where they lie in the gap and both charges keep the carrier on the defect, and don't show that it glows. A width is at half height, for a Gaussian. It takes one vibration along the line for all those in the cell, and so is narrower than they would give wherever soft and stiff ones both take part. A cross-section is for direct capture by many phonons alone, into one final structure, and is the coefficient over √(3kT/m), with the density-of-states mass. It leaves out capture through excited or hydrogen-like states, other vibrations, Auger capture and light, so a real one can be far larger. The carrier is taken to be in its band, though many oxides trap holes by themselves. A host's atom between the sites, with an empty site beside it, has sometimes just swung aside by about 1 Å, with its bonds whole. A small v is a vacancy.", "band_gap_eV": {"HSE06": 5.59, "DD-r²SCAN": 6.65, "HISS": 6.62, "r²SCAN": 4.91}, "level_above_valence_band_eV": {"HSE06": 5.03, "DD-r²SCAN": 5.6, "HISS": 5.65, "r²SCAN": 4.46}, "distance_between_the_minima_u½Å": {"HSE06": 2.41, "DD-r²SCAN": 2.56, "HISS": 2.45, "r²SCAN": 2.59}, "longest_move_of_an_atom_Å": {"HSE06": 0.33, "DD-r²SCAN": 0.37, "HISS": 0.34, "r²SCAN": 0.38}, "part_of_each_relaxation_energy_from_ions_beyond_the_cell_eV": 0.2, "states": [{"charge": 1, "net_spin_μB": 0, "structure_in_HSE06": "One Al lies between the sites, with 3 N at 1.82 to 1.91 Å and 6 Al at 2.36 to 2.50 Å. Of the host's other atoms, these have drawn apart: Al–N from 1.90 to 3.03 Å.", "relaxation_energy_eV": {"HSE06": 0.97, "DD-r²SCAN": 1.06, "HISS": 1.08, "r²SCAN": 0.98}, "phonon_energy_meV": {"HSE06": 34, "DD-r²SCAN": 34, "HISS": 36, "r²SCAN": 33}, "Huang_Rhys_factor": {"HSE06": 25.0, "DD-r²SCAN": 27.0, "HISS": 26.0, "r²SCAN": 26.0}}, {"charge": 0, "net_spin_μB": 1, "structure_in_HSE06": "One Al lies between the sites, with 3 N at 1.85 to 2.00 Å and 6 Al at 2.30 to 2.57 Å. Of the host's other atoms, these have drawn together: Al–N from 3.08 to 2.11 Å. Of the host's other atoms, these have drawn apart: Al–N from 1.90 to 3.26 Å.", "relaxation_is_a_rough_one_from_an_extended_curve_in": "r²SCAN", "relaxation_energy_eV": {"HSE06": 0.88, "DD-r²SCAN": 1.03, "HISS": 1.03, "r²SCAN": 0.92}, "phonon_energy_meV": {"HSE06": 38, "DD-r²SCAN": 39, "HISS": 40, "r²SCAN": 37}, "Huang_Rhys_factor": {"HSE06": 20.0, "DD-r²SCAN": 23.0, "HISS": 22.0, "r²SCAN": 21.0}}], "electron_capture": {"reaction": "Al_i(+1) + e⁻ → Al_i(0)", "centre": "attractive", "energy_released_eV": {"HSE06": 0.56, "DD-r²SCAN": 1.05, "HISS": 0.97, "r²SCAN": 0.44}, "barrier_on_the_curves_eV": {"HSE06": 0.04, "DD-r²SCAN": 0.0, "HISS": 0.0, "r²SCAN": 0.07}, "Marcus's_barrier_eV": {"HSE06": 0.04, "DD-r²SCAN": 0.0, "HISS": 0.0, "r²SCAN": 0.07}, "absorbed_light_that_frees_the_carrier_eV": {"HSE06": 1.53, "DD-r²SCAN": 2.11, "HISS": 2.05, "r²SCAN": 1.42}, "doubts_on_the_cross_section": "An attractive centre often captures much faster through its hydrogen-like states.", "direct_multiphonon_cross_section_at_300_K_cm²": {"HSE06": 7.6e-16, "DD-r²SCAN": 3.1e-15, "HISS": 2.8e-15, "r²SCAN": 2.2e-16}, "its_range_among_the_hybrids_in_decades": 0.6, "in_HSE06": {"coupling_eV_per_u½Å": 0.0058, "coupling_taken_at": "Al_i(0)", "Sommerfeld_factor_at_300_K": 11.0, "coefficient_at_300_K_cm³_per_s": 1.6e-08, "cross_section_cm²": {"150 K": 1.4e-15, "450 K": 5.5e-16}, "its_activation_energy_near_300_K_eV": -0.02}}, "hole_capture": {"reaction": "Al_i(0) + h⁺ → Al_i(+1)", "centre": "neutral", "energy_released_eV": {"HSE06": 5.03, "DD-r²SCAN": 5.6, "HISS": 5.65, "r²SCAN": 4.46}, "barrier_on_the_curves_eV": {"HSE06": "over 2.5", "DD-r²SCAN": "over 2.5", "HISS": "over 2.5", "r²SCAN": "over 2.5"}, "Marcus's_barrier_eV": {"HSE06": "over 2.5", "DD-r²SCAN": "over 2.5", "HISS": "over 2.5", "r²SCAN": "over 2.5"}, "emitted_light_eV": {"HSE06": 4.06, "DD-r²SCAN": 4.54, "HISS": 4.57, "r²SCAN": 3.49}, "its_width_at_0_K_eV": {"HSE06": 0.51, "DD-r²SCAN": 0.51, "HISS": 0.53, "r²SCAN": 0.49}, "absorbed_light_that_frees_the_carrier_eV": {"DD-r²SCAN": 6.62}, "doubts_on_the_cross_section": "In HSE06 the capture releases over three times its relaxation energy, where one vibration gives far too little, and other routes usually take over.", "direct_multiphonon_cross_section_at_300_K_cm²": {"HSE06": "under 1e-24", "DD-r²SCAN": "under 1e-24", "HISS": "under 1e-24", "r²SCAN": "under 1e-24"}, "in_HSE06": {"coupling_eV_per_u½Å": 0.04, "coupling_taken_at": "Al_i(+1)", "Sommerfeld_factor_at_300_K": 1.0}}, "agreement_between_methods": {"the_level_lies": {"in the gap's upper half": "HSE06, DD-r²SCAN, HISS and r²SCAN"}, "the_lower_barrier_on_the_curves_is": {"the electron's": "HSE06, DD-r²SCAN, HISS and r²SCAN"}, "the_electron's_capture_is": {"not inverted": "HSE06, HISS and r²SCAN", "inverted": "DD-r²SCAN"}, "the_hole's_capture_is": {"inverted": "HSE06, DD-r²SCAN, HISS and r²SCAN"}, "range_of_λ_among_the_hybrids_as_percent_of_its_mean": 13}, "atoms_in_HSE06": {"orbital_that_takes_the_carrier": "By Löwdin's projections at x = 0.5 and one k-point, which can make like atoms differ, it has 19% on Al2 (mostly p), 17% on Al1 (mostly p), 8% on N1 (mostly p) and 5% on N4 (mostly p), and 6% on the half of the atoms that is furthest from the defect.", "bonds_and_near_distances_that_change_most_Å_from_+1_to_0": ["Al8–N1 2.524 → 2.109", "N3–Al1 1.910 → 1.999", "N2–Al1 1.909 → 1.998", "Al7–Al1 2.500 → 2.571", "Al8–N5 1.917 → 1.984", "Al2–Al1 2.358 → 2.295"], "columns": "atom | place at x = 0, in Å from the defect's middle | move to x = 1, in Å | moments at x = 0 and 1, in μB", "nearest_atoms": ["Al1 | 0.00 0.00 0.00 | 0.00 0.15 0.03 | 0.00 0.15", "N1 | 0.00 1.45 1.11 | 0.00 -0.07 0.32 | 0.00 0.06", "N2 | -1.48 -1.06 0.57 | -0.02 0.02 0.03 | 0.00 0.03", "N3 | 1.48 -1.06 0.57 | 0.02 0.02 0.03 | 0.00 0.03", "Al2 | 0.00 1.37 -1.92 | 0.00 0.13 0.09 | 0.00 0.14", "Al3 | 1.74 0.73 1.43 | 0.04 -0.05 0.06 | 0.00 0.02", "Al4 | -1.74 0.73 1.43 | -0.04 -0.05 0.06 | 0.00 0.02", "Al5 | -1.55 -1.11 -1.55 | 0.07 0.01 0.04 | 0.00 0.07", "Al6 | 1.55 -1.11 -1.56 | -0.07 0.01 0.04 | 0.00 0.07", "Al7 | 0.00 -2.17 1.25 | 0.00 0.05 -0.02 | 0.00 0.01", "N4 | 0.00 -2.09 -2.04 | 0.00 -0.06 -0.04 | 0.00 0.06", "Al8 | 0.00 1.55 3.63 | 0.00 -0.03 -0.10 | 0.00 0.01", "N5 | 0.00 1.54 5.54 | 0.00 -0.01 -0.03 | 0.00 0.00"]}, "curves_in_HSE06": {"columns": "x | Q in u½Å | the cell's energy in eV above its own minimum, of Al_i(+1) | of Al_i(0). Brackets mark a point that the curve leaves out, as one charge's electrons are changing their state there or before it, and a dash one that wasn't obtained.", "points": ["-1.68 | -4.04 | 2.611 | –", "-1.26 | -3.02 | 1.414 | –", "-0.84 | -2.03 | 0.615 | –", "-0.42 | -1.02 | 0.149 | (1.054)", "0.00 | 0.00 | 0.000 | 0.676", "0.25 | 0.60 | 0.049 | 0.426", "0.50 | 1.20 | 0.194 | 0.207", "0.75 | 1.80 | 0.433 | 0.056", "1.00 | 2.41 | 0.774 | 0.000", "1.40 | 3.37 | 1.585 | 0.186", "1.70 | 4.10 | 2.488 | 0.650", "1.98 | 4.77 | 3.673 | 1.459", "2.24 | 5.38 | 5.198 | 2.671"]}, "host_crystal": {"primitive_cell_Å": ["3.1071 0.0000 0.0000", "-1.5536 2.6908 0.0000", "0.0000 0.0000 4.9789"], "supercell_matrix": [[-4, 0, 0], [1, -2, 2], [2, 5, 0]], "nearest_image_Å": 12.4, "means_over_directions_in_r²SCAN": {"optical_permittivity": 4.24, "static_permittivity": 8.23, "mean_longitudinal_optical_phonon_meV": 113}, "masses_of_one_band_and_valley_in_HSE06": {"electron": {"density_of_states": 0.3, "harmonic_mean": 0.3}, "hole": {"density_of_states": 1.6, "harmonic_mean": 0.64}}}, "run_times": ["HSE06 relaxation and search for lower electronic states in our DFT code, 3 runs (161 atoms): 17 to 21 s each on one H100.", "HSE06 in our DFT code: both charges' relaxations, the points of both curves, and the searches for lower electronic states (161 atoms): 96 s on one H100.", "HSE06 relaxation of the perfect supercell, and band edges in the primitive cell, in our DFT code (160 atoms): 16 s on one H200.", "HSE06 electron–phonon couplings with the band edges in our DFT code (161 atoms): 82 s on one H100.", "DD-r²SCAN in our DFT code: both charges' relaxations, the points of both curves, and the searches for lower electronic states (161 atoms): 147 s on one H100.", "DD-r²SCAN relaxation of the perfect supercell, and band edges in the primitive cell, in our DFT code (160 atoms): 17 s on one H200.", "HISS in our DFT code: both charges' relaxations, the points of both curves, and the searches for lower electronic states (161 atoms): 187 s on one H100.", "HISS relaxation of the perfect supercell, and band edges in the primitive cell, in our DFT code (160 atoms): 34 s on one H200.", "r²SCAN in our DFT code: both charges' relaxations, the points of both curves, and the searches for lower electronic states (161 atoms): 458 s on 32 vCPUs (AMD EPYC 9755).", "r²SCAN relaxation of the perfect supercell, and band edges in the primitive cell, in our DFT code (160 atoms): 12 s on one H200."]}